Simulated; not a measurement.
{"material": "Si₀.₄₆₈₇₅Ge₀.₅₃₁₂₅/Si₀.₉₆₈₇₅Sn₀.₀₃₁₂₅ on Si₀.₅Ge₀.₅(001)", "family": "junctions of silicon, germanium and tin", "design": {"substrate": "Si0.5Ge0.5", "face": "001", "first": "Si0.46875Ge0.53125", "second": "Si0.96875Sn0.03125"}, "junction": "Si₀.₄₆₈₇₅Ge₀.₅₃₁₂₅/Si₀.₉₆₈₇₅Sn₀.₀₃₁₂₅ on Si₀.₅Ge₀.₅(001)", "substrate": "Si0.5Ge0.5", "face": "001", "method": "VASP. Each layer is strained to the substrate's lattice and relaxed in r²SCAN+rVV10. Its band edges are HSE06's, plus the shift that spin–orbit coupling gives the valence edge in r²SCAN. A superlattice of the two, relaxed in r²SCAN, lines them up. An alloy's conduction edge is the centre of its lowest unfolded valley. Its valence edge comes from the centre of its cell's three top levels, split again by the standard three-band formula, with its parents' calculated splitting under this strain and the cell's own strength of spin–orbit coupling.", "check_against_measurements": {"summary": "Against 19 measured junctions on (001), the barrier for holes missed by 0.10 eV on average, which passed narrowly. Most were measured by only one laboratory each, 17 have pure silicon as one side, and only three differ in tin, by up to 10%. The four barriers for electrons all join silicon to alloys with at most 35% germanium, so those in germanium-rich or tin alloys are unchecked, as are junctions of germanium with its tin alloys, the (110) face and the gaps.", "properties": {"barrier for holes": {"bar": "met", "least_change_taken_as_resolved": "0.2 eV"}, "barrier for electrons": {"bar": "missed, with only four measured junctions against the six needed, though those were 0.05 eV off on average", "least_change_taken_as_resolved": "0.2 eV"}}}, "limits": "The atoms are at rest and the interfaces abrupt. Each layer is taken as coherent and uniform, whether or not it could be grown so. This method's gaps are mostly too small, by up to about 0.3 eV in cubic III–V compounds, 0.5 in cubic II–VI ones and 0.9 in ZnO, so it can close a narrow gap that is really open. Against the centre of the top levels in cells of 256 atoms, in r²SCAN without spin–orbit coupling, an alloy's valence edge was mostly within 0.04 eV, but up to 0.12 too low in alloys of very unlike anions, whose highest, partly localised level lay up to 0.18 above it. The small cell also mixes the valleys, so the conduction edge can lie 0.3 eV above the cell's lowest level, and is then uncertain by about 0.1.", "definition": "A barrier is the step in energy that a carrier meets in passing from the first layer into the second, as the mean of the superlattice's two interfaces. For electrons it is the second layer's conduction edge less the first's, and for holes the first layer's valence edge less the second's.", "barriers_eV": {"HSE06": {"electrons": -0.397, "holes": 0.202}, "HSE06 with spin–orbit coupling": {"electrons": -0.397, "holes": 0.256}}, "alignment_as_calculated": "of type II, with electrons in the second layer and holes in the first, whose edges lie 0.57 eV apart", "first_layer": {"material": "Si0.46875Ge0.53125", "cell": "one special quasirandom structure of 32 atoms", "unstrained_a_by_Vegards_law_A": 5.548, "mean_strain_in_plane_percent": -0.13, "strain_along_growth_axis_percent": -0.17, "mean_tensile_stress_in_plane_GPa": 0.0, "mean_bond_lengths_A": {"Ge–Ge": 2.438, "Si–Ge": 2.395, "Si–Si": 2.359}, "band_gap_eV": {"HSE06": 1.027, "HSE06 with spin–orbit coupling": 0.965}, "HSE06_valleys_above_conduction_edge_eV": {"Δ": [0.04, 0.04, 0.0], "X": [0.16, 0.16, 0.11], "L": [0.4, 0.41, 0.41, 0.42], "Γ": [1.4]}, "splitting_of_top_two_valence_bands_from_its_parents_under_this_strain_eV": 0.012, "small_cells_own_highest_level_above_the_valence_edge_eV": 0.003, "structure_before_relaxing": {"cell_A": [[7.836, 0.0, 0.0], [0.0, 7.836, 0.0], [0.0, 0.0, 11.109]], "symbols": ["Ge", "Ge", "Ge", "Ge", "Si", "Si", "Si", "Ge", "Ge", "Si", "Ge", "Ge", "Si", "Ge", "Ge", "Ge", "Ge", "Si", "Si", "Si", "Si", "Ge", "Si", "Si", "Ge", "Ge", "Ge", "Si", "Si", "Si", "Ge", "Si"], "positions_A": [[0.0, 0.0, 0.694], [1.959, 0.0, 2.083], [1.959, 1.959, 3.472], [0.0, 1.959, 4.86], [0.0, 0.0, 6.249], [1.959, 0.0, 7.638], [1.959, 1.959, 9.026], [0.0, 1.959, 10.415], [0.0, 3.918, 0.694], [1.959, 3.918, 2.083], [1.959, 5.877, 3.472], [0.0, 5.877, 4.86], [0.0, 3.918, 6.249], [1.959, 3.918, 7.638], [1.959, 5.877, 9.026], [0.0, 5.877, 10.415], [3.918, 0.0, 0.694], [5.877, 0.0, 2.083], [5.877, 1.959, 3.472], [3.918, 1.959, 4.86], [3.918, 0.0, 6.249], [5.877, 0.0, 7.638], [5.877, 1.959, 9.026], [3.918, 1.959, 10.415], [3.918, 3.918, 0.694], [5.877, 3.918, 2.083], [5.877, 5.877, 3.472], [3.918, 5.877, 4.86], [3.918, 3.918, 6.249], [5.877, 3.918, 7.638], [5.877, 5.877, 9.026], [3.918, 5.877, 10.415]]}, "structure_after_relaxing": {"cell_A": [[7.836, 0.0, 0.0], [0.0, 7.836, 0.0], [0.0, 0.0, 11.077]], "symbols": ["Ge", "Ge", "Ge", "Ge", "Si", "Si", "Si", "Ge", "Ge", "Si", "Ge", "Ge", "Si", "Ge", "Ge", "Ge", "Ge", "Si", "Si", "Si", "Si", "Ge", "Si", "Si", "Ge", "Ge", "Ge", "Si", "Si", "Si", "Ge", "Si"], "positions_A": [[-0.035, 0.014, 0.716], [1.975, 0.004, 2.082], [1.99, 1.989, 3.484], [-0.026, 1.958, 4.867], [0.024, 0.012, 6.262], [1.974, 0.03, 7.588], [1.988, 1.932, 8.976], [0.0, 1.96, 10.33], [0.026, 3.906, 0.716], [1.976, 3.913, 2.083], [1.99, 5.846, 3.485], [-0.0, 5.877, 4.902], [-0.031, 3.905, 6.262], [1.973, 3.888, 7.588], [1.989, 5.908, 8.977], [-0.004, 5.878, 10.381], [3.953, 0.012, 0.657], [5.859, 0.03, 2.104], [5.846, 1.931, 3.484], [3.943, 1.958, 4.867], [3.895, 0.01, 6.21], [5.863, 0.025, 7.594], [5.848, 1.986, 8.976], [3.918, 1.96, 10.33], [3.891, 3.908, 0.657], [5.86, 3.889, 2.104], [5.847, 5.908, 3.485], [3.919, 5.877, 4.898], [3.95, 3.907, 6.21], [5.863, 3.891, 7.594], [5.847, 5.846, 8.977], [3.922, 5.878, 10.378]]}}, "second_layer": {"material": "Si0.96875Sn0.03125", "cell": "one special quasirandom structure of 32 atoms", "unstrained_a_by_Vegards_law_A": 5.466, "mean_strain_in_plane_percent": 1.37, "strain_along_growth_axis_percent": -1.08, "mean_tensile_stress_in_plane_GPa": 2.4, "mean_bond_lengths_A": {"Si–Si": 2.371, "Si–Sn": 2.53}, "band_gap_eV": {"HSE06": 0.831, "HSE06 with spin–orbit coupling": 0.824}, "HSE06_valleys_above_conduction_edge_eV": {"Δ": [0.24, 0.24, 0.0], "X": [0.35, 0.35, 0.15], "L": [1.05, 1.05, 1.05, 1.05], "Γ": [2.16]}, "splitting_of_top_two_valence_bands_from_its_parents_under_this_strain_eV": 0.152, "small_cells_own_highest_level_above_the_valence_edge_eV": -0.023, "structure_before_relaxing": {"cell_A": [[7.836, 0.0, 0.0], [0.0, 7.836, 0.0], [0.0, 0.0, 10.793]], "symbols": ["Si", "Si", "Si", "Si", "Si", "Si", "Si", "Si", "Si", "Si", "Si", "Si", "Si", "Si", "Si", "Si", "Si", "Si", "Si", "Si", "Si", "Si", "Si", "Si", "Si", "Si", "Si", "Si", "Si", "Sn", "Si", "Si"], "positions_A": [[0.0, 0.0, 0.675], [1.959, 0.0, 2.024], [1.959, 1.959, 3.373], [0.0, 1.959, 4.722], [0.0, 0.0, 6.071], [1.959, 0.0, 7.42], [1.959, 1.959, 8.769], [0.0, 1.959, 10.118], [0.0, 3.918, 0.675], [1.959, 3.918, 2.024], [1.959, 5.877, 3.373], [0.0, 5.877, 4.722], [0.0, 3.918, 6.071], [1.959, 3.918, 7.42], [1.959, 5.877, 8.769], [0.0, 5.877, 10.118], [3.918, 0.0, 0.675], [5.877, 0.0, 2.024], [5.877, 1.959, 3.373], [3.918, 1.959, 4.722], [3.918, 0.0, 6.071], [5.877, 0.0, 7.42], [5.877, 1.959, 8.769], [3.918, 1.959, 10.118], [3.918, 3.918, 0.675], [5.877, 3.918, 2.024], [5.877, 5.877, 3.373], [3.918, 5.877, 4.722], [3.918, 3.918, 6.071], [5.877, 3.918, 7.42], [5.877, 5.877, 8.769], [3.918, 5.877, 10.118]]}, "structure_after_relaxing": {"cell_A": [[7.836, 0.0, 0.0], [0.0, 7.836, 0.0], [0.0, 0.0, 10.814]], "symbols": ["Si", "Si", "Si", "Si", "Si", "Si", "Si", "Si", "Si", "Si", "Si", "Si", "Si", "Si", "Si", "Si", "Si", "Si", "Si", "Si", "Si", "Si", "Si", "Si", "Si", "Si", "Si", "Si", "Si", "Sn", "Si", "Si"], "positions_A": [[0.019, 0.0, 0.704], [1.959, 0.0, 2.028], [1.959, 1.94, 3.351], [0.02, 1.941, 4.703], [0.003, -0.0, 6.085], [1.959, -0.0, 7.434], [1.959, 1.956, 8.784], [0.018, 1.939, 10.166], [-0.001, 3.918, 0.676], [1.959, 3.918, 2.024], [1.959, 5.896, 3.351], [0.02, 5.895, 4.703], [0.115, 3.918, 5.985], [1.959, 3.918, 7.429], [1.959, 5.88, 8.784], [0.018, 5.897, 10.166], [3.899, 0.0, 0.704], [5.877, -0.0, 2.031], [5.877, 1.96, 3.379], [3.898, 1.941, 4.703], [3.915, -0.0, 6.085], [5.877, 0.0, 7.44], [5.877, 1.844, 8.883], [3.9, 1.939, 10.166], [3.919, 3.918, 0.676], [5.877, 3.918, 2.028], [5.877, 5.876, 3.379], [3.898, 5.895, 4.703], [3.803, 3.918, 5.985], [5.877, 3.918, 7.434], [5.877, 5.993, 8.883], [3.9, 5.897, 10.166]]}}, "superlattice_before_relaxing": {"cell_A": [[7.836, 0.0, 0.0], [0.0, 7.836, 0.0], [0.0, 0.0, 32.835]], "symbols": ["Ge", "Ge", "Ge", "Ge", "Si", "Si", "Si", "Ge", "Ge", "Si", "Ge", "Ge", "Si", "Ge", "Ge", "Ge", "Ge", "Si", "Si", "Si", "Si", "Ge", "Si", "Si", "Ge", "Ge", "Ge", "Si", "Si", "Si", "Ge", "Si", "Ge", "Ge", "Ge", "Ge", "Ge", "Si", "Ge", "Ge", "Ge", "Si", "Si", "Si", "Ge", "Ge", "Ge", "Si", "Si", "Si", "Si", "Si", "Si", "Si", "Si", "Si", "Si", "Si", "Si", "Si", "Si", "Si", "Si", "Si", "Si", "Si", "Si", "Si", "Si", "Si", "Si", "Si", "Si", "Si", "Si", "Si", "Si", "Sn", "Si", "Si", "Si", "Si", "Si", "Si", "Si", "Si", "Si", "Si", "Si", "Si", "Si", "Si", "Si", "Si", "Si", "Si"], "positions_A": [[7.801, 0.014, 0.716], [1.975, 0.004, 2.082], [1.99, 1.989, 3.484], [7.81, 1.958, 4.867], [0.024, 0.012, 6.262], [1.974, 0.03, 7.588], [1.988, 1.932, 8.976], [0.0, 1.96, 10.33], [0.026, 3.906, 0.716], [1.976, 3.913, 2.083], [1.99, 5.846, 3.485], [7.836, 5.877, 4.902], [7.805, 3.905, 6.262], [1.973, 3.888, 7.588], [1.989, 5.908, 8.977], [7.832, 5.878, 10.381], [3.953, 0.012, 0.657], [5.859, 0.03, 2.104], [5.846, 1.931, 3.484], [3.943, 1.958, 4.867], [3.895, 0.01, 6.21], [5.863, 0.025, 7.594], [5.848, 1.986, 8.976], [3.918, 1.96, 10.33], [3.891, 3.908, 0.657], [5.86, 3.889, 2.104], [5.847, 5.908, 3.485], [3.919, 5.877, 4.898], [3.95, 3.907, 6.21], [5.863, 3.891, 7.594], [5.847, 5.846, 8.977], [3.922, 5.878, 10.378], [7.801, 0.014, 11.793], [1.975, 0.004, 13.159], [1.99, 1.989, 14.561], [7.81, 1.958, 15.943], [0.026, 3.906, 11.793], [1.976, 3.913, 13.159], [1.99, 5.846, 14.562], [7.836, 5.877, 15.978], [3.953, 0.012, 11.734], [5.859, 0.03, 13.18], [5.846, 1.931, 14.561], [3.943, 1.958, 15.943], [3.891, 3.908, 11.734], [5.86, 3.889, 13.181], [5.847, 5.908, 14.562], [3.919, 5.877, 15.974], [0.019, 0.0, 17.319], [1.959, 0.0, 18.642], [1.959, 1.94, 19.966], [0.02, 1.941, 21.318], [0.003, 0.0, 22.7], [1.959, 0.0, 24.049], [1.959, 1.956, 25.399], [0.018, 1.939, 26.78], [7.835, 3.918, 17.291], [1.959, 3.918, 18.639], [1.959, 5.896, 19.966], [0.02, 5.895, 21.318], [0.115, 3.918, 22.6], [1.959, 3.918, 24.044], [1.959, 5.88, 25.399], [0.018, 5.897, 26.78], [3.899, 0.0, 17.319], [5.877, 0.0, 18.646], [5.877, 1.96, 19.994], [3.898, 1.941, 21.318], [3.915, 0.0, 22.7], [5.877, 0.0, 24.055], [5.877, 1.844, 25.498], [3.9, 1.939, 26.78], [3.919, 3.918, 17.291], [5.877, 3.918, 18.642], [5.877, 5.876, 19.994], [3.898, 5.895, 21.318], [3.803, 3.918, 22.6], [5.877, 3.918, 24.049], [5.877, 5.993, 25.498], [3.9, 5.897, 26.78], [0.019, 0.0, 28.132], [1.959, 0.0, 29.456], [1.959, 1.94, 30.78], [0.02, 1.941, 32.131], [7.835, 3.918, 28.105], [1.959, 3.918, 29.453], [1.959, 5.896, 30.78], [0.02, 5.895, 32.131], [3.899, 0.0, 28.132], [5.877, 0.0, 29.459], [5.877, 1.96, 30.807], [3.898, 1.941, 32.131], [3.919, 3.918, 28.105], [5.877, 3.918, 29.456], [5.877, 5.876, 30.807], [3.898, 5.895, 32.131]]}, "superlattice_after_relaxing": {"cell_A": [[7.836, 0.0, 0.0], [0.0, 7.836, 0.0], [0.0, 0.0, 32.835]], "symbols": ["Ge", "Ge", "Ge", "Ge", "Si", "Si", "Si", "Ge", "Ge", "Si", "Ge", "Ge", "Si", "Ge", "Ge", "Ge", "Ge", "Si", "Si", "Si", "Si", "Ge", "Si", "Si", "Ge", "Ge", "Ge", "Si", "Si", "Si", "Ge", "Si", "Ge", "Ge", "Ge", "Ge", "Ge", "Si", "Ge", "Ge", "Ge", "Si", "Si", "Si", "Ge", "Ge", "Ge", "Si", "Si", "Si", "Si", "Si", "Si", "Si", "Si", "Si", "Si", "Si", "Si", "Si", "Si", "Si", "Si", "Si", "Si", "Si", "Si", "Si", "Si", "Si", "Si", "Si", "Si", "Si", "Si", "Si", "Si", "Sn", "Si", "Si", "Si", "Si", "Si", "Si", "Si", "Si", "Si", "Si", "Si", "Si", "Si", "Si", "Si", "Si", "Si", "Si"], "positions_A": [[7.804, 0.003, 0.675], [1.966, -0.003, 2.071], [1.984, 1.99, 3.466], [7.81, 1.957, 4.862], [0.025, 0.013, 6.26], [1.975, 0.032, 7.582], [1.989, 1.931, 8.97], [0.001, 1.959, 10.326], [0.014, 3.917, 0.686], [1.966, 3.92, 2.066], [1.984, 5.845, 3.481], [7.836, 5.878, 4.905], [7.805, 3.904, 6.259], [1.975, 3.887, 7.582], [1.989, 5.91, 8.973], [7.832, 5.878, 10.381], [3.95, 0.003, 0.658], [5.869, 0.024, 2.088], [5.853, 1.927, 3.472], [3.942, 1.957, 4.849], [3.893, 0.012, 6.2], [5.861, 0.027, 7.589], [5.847, 1.987, 8.972], [3.917, 1.959, 10.324], [3.903, 3.917, 0.668], [5.869, 3.895, 2.108], [5.852, 5.912, 3.485], [3.919, 5.878, 4.889], [3.951, 3.905, 6.199], [5.861, 3.89, 7.588], [5.845, 5.845, 8.974], [3.92, 5.878, 10.375], [7.799, 0.017, 11.796], [1.978, 0.006, 13.159], [1.994, 1.984, 14.575], [7.803, 1.963, 15.949], [0.03, 3.903, 11.792], [1.979, 3.91, 13.167], [1.993, 5.85, 14.563], [7.829, 5.871, 15.966], [3.955, 0.014, 11.731], [5.856, 0.032, 13.187], [5.843, 1.941, 14.563], [3.95, 1.963, 15.962], [3.886, 3.905, 11.728], [5.857, 3.886, 13.169], [5.843, 5.897, 14.552], [3.926, 5.872, 15.975], [-0.011, 0.003, 17.326], [1.966, 0.005, 18.607], [1.964, 1.929, 19.966], [0.024, 1.936, 21.323], [0.006, -0.001, 22.707], [1.958, 0.0, 24.056], [1.959, 1.955, 25.401], [0.023, 1.936, 26.784], [7.824, 3.913, 17.348], [1.966, 3.913, 18.654], [1.964, 5.906, 19.957], [0.026, 5.9, 21.32], [0.119, 3.918, 22.601], [1.958, 3.918, 24.049], [1.958, 5.882, 25.4], [0.023, 5.901, 26.783], [3.931, 0.002, 17.291], [5.871, -0.002, 18.667], [5.873, 1.955, 20.016], [3.894, 1.936, 21.332], [3.913, -0.001, 22.712], [5.878, -0.0, 24.061], [5.877, 1.841, 25.506], [3.895, 1.936, 26.785], [3.932, 3.915, 17.313], [5.871, 3.918, 18.682], [5.873, 5.88, 20.017], [3.892, 5.9, 21.328], [3.799, 3.919, 22.606], [5.878, 3.919, 24.054], [5.877, 5.995, 25.506], [3.895, 5.901, 26.784], [0.03, -0.0, 28.143], [1.957, -0.001, 29.499], [1.956, 1.967, 30.803], [-0.005, 1.966, 32.127], [7.84, 3.919, 28.095], [1.957, 3.921, 29.449], [1.956, 5.87, 30.812], [-0.011, 5.872, 32.133], [3.887, -0.0, 28.146], [5.879, 0.001, 29.448], [5.88, 1.968, 30.78], [3.923, 1.966, 32.114], [3.914, 3.919, 28.098], [5.879, 3.918, 29.43], [5.88, 5.869, 30.779], [3.929, 5.872, 32.12]]}, "run_times": ["r²SCAN+rVV10 relaxation of a strained layer in VASP, 2 runs (32 atoms): 781 to 1,211 s each on 16 vCPUs (AMD EPYC, Intel Xeon).", "r²SCAN and HSE06 levels of a strained layer in VASP, 2 runs (32 atoms): 363 to 1,340 s each on 16 vCPUs (AMD EPYC, Intel Xeon).", "r²SCAN levels of a strained layer, without and with spin–orbit coupling, in VASP, 2 runs (32 atoms): 213 to 420 s each on 16 vCPUs (AMD EPYC).", "r²SCAN relaxation of the superlattice in VASP (96 atoms): 502 s on 60 vCPUs (AMD EPYC)."]}